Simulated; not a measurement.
{"formula": "Sc3Pt4Si4", "space_group": "Immm", "property": "optical response and colour of a metal", "method": {"name": "r²SCAN", "program": "dft", "known_error": "In our tests on 21 metals, its reflectance near 633 nm missed the measured one by 4 percentage points in the median, but by 19 to 28 in copper, TiN and AuAl₂, and in an earlier test by 38 in VN."}, "notes": ["The spectrum is that of independent particles, without local fields or spin–orbit coupling. The free electrons' damping isn't calculated, but taken as 0.1 eV. The transitions between bands are smeared by 0.1 eV, and their lifetimes, which would smooth peaks and dips, are left out.", "A reflectance is a flat surface's at normal incidence, and the colour is that of its mirror reflection in daylight. They and ε are means over polarisations. The film is free-standing and has that mean ε, and the sunlight is AM1.5G. The sphere is far smaller than the wavelength, and a value for a range is a mean over photon energy.", "The lowest plasmon is taken as the first energy at which ε₁ rises through zero with an ε₂ under 2, or under 5 if that zero is sharp. The strongest peak of energy loss can lie far higher. Over 8 eV ε₁ often grazes zero, so the plasmon can be many eV wide, and another zero could have counted. Its energy hasn't been tested against measurement."], "structure": {"cell": {"a": 3.968, "b": 6.868, "c": 13.04}, "sites": [["Sc", "2a", 0, 0, 0], ["Sc", "4j", 0.5, 0, 0.3786], ["Pt", "8l", 0, 0.2966, 0.329], ["Si", "4h", 0, 0.179, 0.5], ["Si", "4i", 0, 0, 0.222]], "relaxed_in": "r²SCAN", "starting_structure": "a calculated one from the Alexandria database"}, "values": {"unscreened_plasma_energy_of_free_electrons_eV": 3.09, "least_unscreened_plasma_energy_over_polarisations_eV": 2.27, "polarisation_of_plasmon_and_onset": "along a", "lowest_plasmon_eV": 18.56, "interband_onset_eV": null, "reflectance_percent": {"450 nm": 43, "550 nm": 49, "633 nm": 50, "650 nm": 49}, "permittivity_at_633_nm": {"ε1": 12, "ε2": 21}, "interband_ε2": {"0.5 eV": 18, "0.75 eV": 14, "1 eV": 9.1, "1.25 eV": 11, "1.5 eV": 17, "2 eV": 21, "3 eV": 13, "5 eV": 10}, "colour_CIELAB": {"L*": 75, "a*": 1, "b*": 6, "C*": 6}, "sunlight_absorbed_by_an_opaque_piece_percent": 53, "daylight_through_a_10_nm_film_percent": 23, "width_of_hyperbolic_range_eV": 0.0, "absorption_of_a_small_sphere_in_water_um2_per_um3": {"400 to 700 nm": 12, "700 to 1350 nm": 4.0}, "mean_interband_ε2_from_800_to_2500_nm": 13}, "ground_state": {"method": "r²SCAN", "program": "dft", "energy_above_hull_meV_per_atom": 21, "magnetic_order": "none"}, "notes_on_the_results": {"notes": ["The free electrons' plasma energy is 3.09 eV (3.7 along a, 2.3 along b and 3.2 along c). The plasmon is given for light polarised along a, where the crystal conducts best. That polarisation's ε₁ first rises through zero at 0.96 eV, but with an ε₂ of 10 that is too damped to count as a plasmon. The lowest zero that is sharp, or has little loss, is the plasmon at 18.56 eV.", "Up to 8 eV, the mean ε₂ of the transitions between bands has a local peak of 22 at 2.0 eV. For light polarised along a, the ε₂ of the transitions between bands is already over 1 at 0.3 eV, the lowest energy that is looked at, so no onset is given. A clear window, in which it stays under 1 just above the plasmon, is looked for only where the plasmon lies under 5 eV.", "At 633 nm, depending on the polarisation, it reflects 51% along a, 49% along b and 50% along c, a contrast of 3 points by the unrounded values.", "The absorption of a small sphere of it in water has no strong, clear peak between 0.5 and 5 eV, but rises to 45 μm² per μm³ by 5 eV. The sphere's plasmon needs ε₁ near −3.5 and a small ε₂.", "From 4.11 eV to 5.55 eV, ε₁ is negative for one polarisation and positive for another, and that is the widest of several such stretches. But to count as hyperbolic it has to be larger in size than ε₂ in both, and no such range is 0.05 eV wide. Within that stretch it comes nearest at 4.80 eV, where ε is 0.75 + 9.6i along a, 3.6 + 11i along b and −1.9 + 10i along c."]}, "run_times": {"this_property": ["r²SCAN single point with independent-particle optics (11 atoms, 432 k-points, 150 bands, k·p interpolation between the k-points): 2.9 min on 4 vCPUs (AMD EPYC)."]}}